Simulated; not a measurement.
{"formula": "LaPS", "space_group": "Pnma", "property": "electric field gradients and quadrupole couplings", "method": {"name": "r²SCAN", "program": "dft", "known_error": "In our tests on 74 crystals, 83 quadrupole couplings of various elements lay typically 10% from the measured ones, and within 25% four times in five, though small ones can be far off."}, "notes": ["The gradients are for atoms at rest. Vzz is the tensor's principal value of largest size. A coupling is the size of eQVzz/h, for the isotope's tabulated quadrupole moment Q (Stone, IAEA, INDC(NDS)-0833, 2021).", "The remaining notes are on the crystal's structure and ground state.", "A crystal with this formula and space group has been made, but this one began from another, predicted structure, and needn't have the same arrangement of atoms."], "caution": "The crystal's structure or ground state is in some doubt; see the notes after the results.", "values": {"sites": {"La": {"Vzz_1e21_V_per_m2": -5.72, "asymmetry": 0.66, "Vzz_axis": "at 42° to its shortest bond (to S)", "isotope": "139La", "quadrupole_coupling_size_MHz": 28.5, "highest_NQR_line_MHz": 5.83}, "P": {"Vzz_1e21_V_per_m2": -13.6, "asymmetry": 0.47}, "S": {"Vzz_1e21_V_per_m2": 1.34, "asymmetry": 0.69, "isotope": "33S", "quadrupole_coupling_size_MHz": 2.26, "highest_NQR_line_MHz": 1.21}}}, "structure": {"cell": {"a": 17.561, "b": 3.849, "c": 4.075}, "sites": [["La", "4c", 0.1427, 0.25, 0.2129], ["P", "4c", 0.0042, 0.25, 0.67], ["S", "4c", 0.3143, 0.25, 0.2162]], "relaxed_in": "r²SCAN", "starting_structure": "a guess, made by putting other elements into another crystal's structure, and relaxing or resizing it with learned potentials"}, "ground_state": {"method": "r²SCAN", "program": "dft", "energy_above_hull_meV_per_atom": 62, "magnetic_order": "none"}, "notes_on_the_results": {"notes": ["The remaining notes are on the crystal's structure and ground state.", "The crystal lies 62 meV per atom above another structure of this formula, one from the Materials Project in space group Pnma too but with its atoms arranged differently.", "The ground state's bands, in r²SCAN, touch or overlap only slightly, and that functional can close a real gap."]}, "run_times": {"this_property": ["r²SCAN single point with electric field gradients (12 atoms, 160 k-points): 15 s on 4 vCPUs (AMD EPYC)."]}}